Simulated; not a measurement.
{"formula": "CaYAgSe3", "space_group": "P2_1/m", "property": "orbital make-up of the electronic states", "method": {"name": "r²SCAN, with Löwdin's projections of the states", "program": "our DFT code", "known_error": "In our tests on 61 crystals, our DFT code and VASP agreed within 0.05 eV on a centre and 1 point on a share nine times in ten, but another choice of orbitals often changes a share by 10 to 60% of itself, and typically moves a centre by 0.1 eV, or by 0.3 for an early metal's d and 0.7 for a metal's p."}, "notes": ["Our DFT code projects the states on free atoms' orbitals, made orthogonal by Löwdin's method, and our own script averages over energy, so counts and shares are approximate.", "A shell's centre is the mean energy of the middle 80% of its filled states, over all its element's atoms, and its marks are the means around their 10% and 90% points. Its count includes its share of the bonds, so a formally empty shell has one too.", "Energies are from the valence-band top, and states are counted down to −12 eV, or −17 for Y 4d and Se 4p. A shell may have gaps between its marks, so its centre is a mean and needn't be a level. Weight in a distant band can pull a mark far out, and the centre too.", "The shares of the highest filled and the lowest empty state are means over any states that are degenerate with them. Those within 0.3 eV can differ, since a flatter band nearby can outweigh that state.", "The rest of the states lies in shells that aren't named, such as most elements' outer s, or in no orbital, as between the atoms. Most metals' empty p shells aren't projected on, so their neighbours' counts and shares take in part of that weight.", "The empty d shell of Ca is projected on for the shares, and not for the counts.", "The d shells of Ca and Y are wide enough to take in part of the neighbours' states, so their weight in the filled states can be too high.", "These states are calculated without spin–orbit coupling, which would split Se 4p.", "The remaining notes are on the crystal's structure and ground state.", "r²SCAN puts Cu's and Ag's filled d levels too high, so such a compound's gap is typically 0.6 to 1.1 eV too narrow, and can close."], "caution": "The crystal's structure or ground state is in some doubt; see the notes after the results.", "values": {"filled_shells": {"Ag 4d": {"electrons_per_atom": 9.8, "centre_eV": -4.17, "lower_mark_eV": -5.0, "upper_mark_eV": -2.1}, "Y 4d": {"electrons_per_atom": 1.8, "centre_eV": null, "lower_mark_eV": null, "upper_mark_eV": -1.4}, "Se 4p": {"electrons_per_atom": 4.9, "centre_eV": -2.46, "lower_mark_eV": -4.4, "upper_mark_eV": -0.9}}, "shares_within_0.3_eV_of_the_valence_band_top_percent": {"Se 4p": 73, "Ag 4d": 19, "Ca 3d": 4, "Y 4d": 3, "the rest": 1}, "shares_within_0.3_eV_of_the_conduction_band_bottom_percent": {"Y 4d": 60, "Ca 3d": 23, "Se 4p": 8, "Ag 4d": 1, "the rest": 8}, "shares_of_the_highest_filled_state_percent": {"Se 4p": 75, "Ag 4d": 18, "Ca 3d": 4, "Y 4d": 2, "the rest": 1}, "shares_of_the_lowest_empty_state_percent": {"Y 4d": 59, "Ca 3d": 25, "Se 4p": 6, "Ag 4d": 1, "the rest": 9}}, "structure": {"cell": {"a": 8.201, "b": 4.078, "c": 9.202, "beta": 103.26}, "sites": [["Ag", "2e", 0.0927, 0.25, 0.0823], ["Ca", "2e", 0.1974, 0.25, 0.7452], ["Y", "2e", 0.6759, 0.25, 0.6703], ["Se", "2e", 0.0877, 0.25, 0.3667], ["Se", "2e", 0.5743, 0.25, 0.3467], ["Se", "2e", 0.7312, 0.25, 0.9915]], "relaxed_in": "r²SCAN", "starting_structure": "a calculated one from the Open Quantum Materials Database"}, "ground_state": {"method": "r²SCAN", "program": "our DFT code", "energy_above_hull_meV_per_atom": 39, "magnetic_order": "none"}, "notes_on_the_results": {"notes": ["Part of Y 4d lies far down, among the s bands, which pull its lower mark down to −11.1 eV, and can pull its centre too, which comes out at −3.43 eV, so neither is given as a value.", "The remaining notes are on the crystal's structure and ground state.", "The crystal's relaxation moved far from the starting structure."]}, "run_times": {"this_property": ["Our DFT code, r²SCAN single point with density of states, 2 runs (12 atoms, 72 k-points, 686-point k-mesh for the density of states): 40 to 43 s each on 16 vCPUs (AMD EPYC).", "Of these, the runs added for the analysis of the shells (methods run: r²SCAN) used 11 vCPU-minutes.", "Of these, the runs added for the analysis of the band edges (methods run: r²SCAN) used 11 vCPU-minutes.", "A calculation may also rest on runs that weren't added for it."]}}